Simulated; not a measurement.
{"formula": "CsNb2PS10", "space_group": "Pc", "property": "spin–orbit splittings at the band edges", "method": {"name": "r²SCAN with spin–orbit coupling", "program": "dft", "known_error": "In our tests on 11 semiconductors with no atom heavier than tellurium, r²SCAN's split-off energies were typically 5% under the measured ones (in Carrier and Wei, arXiv:cond-mat/0403409), while its gaps are usually too narrow, and its spin splittings have had only one test against measurement (Sakano et al., arXiv:1205.3005)."}, "notes": ["The bands, and so the gap, were made self-consistent with spin–orbit coupling, with no atom moved.", "Coordinates of k are in the reciprocal axes of the conventional cell.", "The remaining notes are on the crystal's structure and ground state.", "The gap in r²SCAN+rVV10 is typically 20 to 30% too narrow, by our tests."], "structure": {"cell": {"a": 14.083, "b": 7.499, "c": 13.018, "beta": 97.76}, "sites": [["Cs", "2a", 0, 0.0066, 0], ["Cs", "2a", 0.4982, 0.0241, 0.7543], ["Nb", "2a", 0.2703, 0.4319, 0.1098], ["Nb", "2a", 0.2735, 0.4435, 0.4013], ["Nb", "2a", 0.7738, 0.4403, 0.872], ["Nb", "2a", 0.7777, 0.4352, 0.1635], ["P", "2a", 0.1992, 0.0944, 0.2532], ["P", "2a", 0.7013, 0.0944, 0.0091], ["S", "2a", 0.1023, 0.0953, 0.7551], ["S", "2a", 0.1401, 0.3809, 0.9565], ["S", "2a", 0.1453, 0.3544, 0.2403], ["S", "2a", 0.1484, 0.3678, 0.5172], ["S", "2a", 0.2681, 0.0866, 0.1235], ["S", "2a", 0.2937, 0.1032, 0.388], ["S", "2a", 0.301, 0.3396, 0.7563], ["S", "2a", 0.3946, 0.3498, 1.0006], ["S", "2a", 0.3969, 0.4521, 0.2743], ["S", "2a", 0.4036, 0.3911, 0.5453], ["S", "2a", 0.6038, 0.095, 0.5091], ["S", "2a", 0.6443, 0.3918, 0.7198], ["S", "2a", 0.6493, 0.3559, 0.0016], ["S", "2a", 0.6522, 0.3561, 0.2793], ["S", "2a", 0.7689, 0.0922, 0.8783], ["S", "2a", 0.7966, 0.0971, 0.1434], ["S", "2a", 0.8058, 0.3389, 0.5229], ["S", "2a", 0.9005, 0.4512, 0.036], ["S", "2a", 0.9034, 0.3709, 0.3107], ["S", "2a", 0.9028, 0.3703, 0.7659]], "relaxed_in": "r²SCAN+rVV10", "starting_structure": "a calculated one from the Materials Project"}, "values": {"r²SCAN_gap_without_the_coupling_eV": 1.73, "r²SCAN_gap_with_the_coupling_eV": 1.72, "valence_top_at": "near k = (0.17, 0.5, 0.25)", "conduction_bottom_at": "near k = (0.08, 0.5, −0.46)", "valence_spin_splitting_meV": 3, "conduction_spin_splitting_meV": 11, "conduction_spin_splitting_coefficient_α_eV_Å": 0.14}, "ground_state": {"method": "r²SCAN+rVV10", "program": "dft", "energy_above_hull_meV_per_atom": 0, "magnetic_order": "none"}, "notes_on_the_results": {"notes": ["Without the coupling, neither edge is a threefold level that lies clear of the other bands, so no split-off energy is given.", "Spins at the valence edge: the band's two branches lie 2.6 meV apart. The edge lies 0.134 Å⁻¹ from the zone-boundary point k = (0, 0.5, 0.5), where time reversal makes them meet, and 29 meV higher than the band there. That is more than the splitting, so the edge has been moved by something else, and no linear coefficient describes it.", "Spins at the conduction edge: the band's two branches lie 11 meV apart. The edge lies 0.045 Å⁻¹ from the zone-boundary point k = (0, 0.5, 0.5), where time reversal makes them meet, and 2.8 meV lower than the band there. Near that point they part by 2αk, with a linear coefficient α of 0.14 eV Å roughly along [3 0 1] and next to nothing across it. The spins keep mostly to one axis, along [0 1 0]. Their component along it makes up 100% of their squared length, with each direction of k weighted by its splitting squared. But the spin–orbit field that splits the branches keeps less to one axis than the spins do, since they follow it more fully along some axes than along others. The field's share, which is the largest α² over the sum of α² along α's three principal axes, is 94%, and counts as the overall share. Rashba's pattern makes up 50% of the spins' squared length, with the same weights."]}, "run_times": {"this_property": ["r²SCAN single point, 2 runs (56 atoms): 13 s (12 k-points) and 21 s (32 k-points) on 16 vCPUs (AMD EPYC).", "r²SCAN single point with band energies, 3 runs (56 atoms, 12 k-points): from 57 s (bands at 55 k-points) to 90 s (bands at 57 k-points) on 16 vCPUs (AMD EPYC), summing to 3.5 min.", "r²SCAN+SOC single point with band energies (56 atoms, 12 k-points, with a search for the band edges over many further k-points): 12 min on 16 vCPUs (AMD EPYC).", "Together these used 4.2 vCPU-hours."]}}